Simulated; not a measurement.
{"formula": "AuSn", "space_group": "P2_1/m", "property": "phonon spectrum", "method": {"name": "harmonic phonons by finite displacements in r²SCAN", "program": "The DFT code for the forces and phonopy 4.13 for the interpolation, with our own scripts for the force constants and sums", "known_error": "In our tests on crystals that r²SCAN makes metals without moments, the entropy at 298 K was typically 2% from the measured one and at worst 13% too low (13 crystals), the highest optical frequency at Γ, without any longitudinal shift, typically 4% and at worst 14% (14), and the zone's boundary wasn't tested."}, "notes": ["The force constants are from frozen waves at 10 distinct wavevectors, on a superlattice that is at least 11 Å across.", "The electrons are smeared by 0.15 eV, which weakens any anomaly that comes from the Fermi surface.", "The sums over the modes are given whether or not the crystal survives to each temperature, and leave out anharmonicity, thermal expansion and the electrons' part.", "The k-points can move a metal's low modes far: in our tests a denser mesh raised one by half in one metal, and made a large imaginary one real in another.", "An instability that the Fermi surface causes between the calculated wavevectors could be missed, as could a weak one to a uniform strain.", "The Debye temperature is that of a Debye spectrum with the same mean frequency, and can lie far from the usual one, which rests on the sound waves.", "Wavevectors q are in the reciprocal axes of the conventional cell.", "The values leave out spin–orbit coupling."], "caution": "Some of these results are doubtful; see the notes after them.", "values": {"has_imaginary_modes": false, "highest_frequency_cm-1": 138, "optical_frequencies_at_gamma_cm-1": [29, 42, 54, 87, 101, 105, 113, 122, 138], "frequencies_at_zone_boundary_cm-1": {"q = (1/2, 1/2, 0)": [21, 21, 41, 41, 54, 54, 104, 104, 117, 117, 129, 129], "q = (0, 0, 1/2)": [23, 29, 33, 35, 66, 76, 92, 96, 108, 112, 115, 124], "q = (1/2, 1/2, 1/2)": [33, 33, 55, 55, 67, 67, 104, 104, 120, 120, 121, 121], "q = (1/2, 0, 0)": [39, 45, 53, 65, 66, 69, 73, 77, 102, 113, 131, 131], "q = (0, 1/2, 0)": [45, 45, 65, 65, 75, 75, 90, 90, 100, 100, 131, 131], "q = (1/2, 0, 1/2)": [51, 58, 59, 59, 72, 75, 76, 84, 97, 105, 126, 128], "q = (0, 1/2, 1/2)": [53, 53, 69, 69, 81, 81, 86, 86, 96, 96, 122, 122]}, "dispersion_cm-1": {"(ζ, 0, 0)": {"ζ = 0": [0, 0, 0, 29, 42, 54, 87, 101, 105, 113, 122, 138], "ζ = 1/8*": [9, 17, 29, 34, 46, 54, 85, 99, 103, 114, 123, 138], "ζ = 1/4*": [21, 35, 42, 49, 54, 57, 80, 93, 101, 115, 124, 137], "ζ = 3/8*": [32, 48, 49, 54, 62, 70, 73, 85, 101, 115, 127, 134], "ζ = 1/2": [39, 45, 53, 65, 66, 69, 73, 77, 102, 113, 131, 131]}, "(0, ζ, 0)": {"ζ = 0": [0, 0, 0, 29, 42, 54, 87, 101, 105, 113, 122, 138], "ζ = 1/8": [11, 19, 29, 38, 46, 55, 88, 102, 104, 111, 122, 138], "ζ = 1/4*": [17, 46, 48, 50, 55, 59, 91, 99, 103, 105, 124, 136], "ζ = 3/8*": [34, 49, 59, 63, 64, 71, 93, 93, 99, 103, 127, 134], "ζ = 1/2": [45, 45, 65, 65, 75, 75, 90, 90, 100, 100, 131, 131]}, "(0, 0, ζ)": {"ζ = 0": [0, 0, 0, 29, 42, 54, 87, 101, 105, 113, 122, 138], "ζ = 1/8*": [9, 9, 27, 30, 42, 56, 87, 100, 106, 111, 123, 136], "ζ = 1/4*": [16, 17, 32, 40, 51, 60, 89, 99, 106, 109, 122, 132], "ζ = 3/8*": [21, 24, 34, 37, 64, 70, 91, 97, 105, 112, 118, 127], "ζ = 1/2": [23, 29, 33, 35, 66, 76, 92, 96, 108, 112, 115, 124]}}, "density_of_states": {"bin_width_cm-1": 10, "percent_of_modes": [0, 1, 3, 7, 11, 13, 9, 6, 6, 9, 11, 8, 12, 4]}, "mean_frequency_cm-1": 80, "mean_frequency_by_element_cm-1": {"Au": 68, "Sn": 92}, "debye_temperature_of_the_mean_frequency_K": 154, "widest_gap_cm-1": 0, "zero_point_energy_meV_per_atom": 14.9, "vibrational_free_energy_meV_per_atom": {"50 K": 13, "100 K": 3, "200 K": -33, "298 K": -80, "600 K": -271, "1000 K": -584}, "vibrational_entropy_J_per_K_mol_atoms": {"50 K": 11.9, "100 K": 25.4, "200 K": 41.6, "298 K": 51.3, "600 K": 68.7, "1000 K": 81.4}, "isochoric_heat_capacity_J_per_K_mol_atoms": {"50 K": 16.2, "100 K": 22.1, "200 K": 24.2, "298 K": 24.6, "600 K": 24.9, "1000 K": 24.9}, "isochoric_specific_heat_at_298_K_J_per_g_K": 0.156, "mean_on_site_force_constant_N_per_m": {"Au": 63, "Sn": 67}, "rms_displacement_along_one_axis_at_298_K_Å": null, "rms_displacement_along_one_axis_at_0_K_Å": null, "rms_displacement_by_axis_at_298_K_Å": null}, "measured": ["Measured on AuSn (P63/mmc): heat capacity 12.06 cal/(mol K) (298.15 K).", "Measured on AuSn (P63/mmc): heat capacity 49.41 J/(mol K) (298 K).", "Measured on AuSn (P63/mmc): standard entropy 93.7 J/(mol K), or 46.9 J/(K·mol of atoms) (298 K).", "Measured on AuSn (P63/mmc): standard entropy 23.22 cal/(mol K) (298.15 K).", "Measured on AuSn (P63/mmc): standard entropy 93.7 J/(mol K) (298 K)."], "structure": {"cell": {"a": 4.292, "b": 3.77, "c": 5.617, "beta": 103.13}, "sites": [["Au", "2e", 0.1748, 0.25, 0.2002], ["Sn", "2e", 0.3073, 0.25, 0.7134]], "relaxed_in": "r²SCAN", "starting_structure": "a calculated one from the Alexandria database"}, "ground_state": {"method": "r²SCAN", "program": "dft", "energy_above_hull_meV_per_atom": 34, "magnetic_order": "none"}, "notes_on_the_results": {"notes": ["No mode is imaginary at the wavevectors that were calculated. Between them the interpolation dips to 7i cm⁻¹ in a few modes, which is probably its own error. Calculated directly at q = (0, 1/8, 0), where it gave 7i, the lowest mode is 11 cm⁻¹.", "The zone's boundary is listed only where a wave doubles the cell. The softest mode there has 63% of its kinetic energy on Au and 37% on Sn.", "The spectrum has no gap wider than 6 cm⁻¹.", "The displacements are unsettled and may be far off, and the sums at 50 to 200 K are less sure than the rest, since they rest on the longest waves, which the interpolation makes too soft.", "The dispersion's lines are in the reciprocal axes of the conventional cell, and run from Γ up to the wave that doubles the primitive cell. A point with * is interpolated, which is least sure for the lowest branches, and can make a real mode imaginary. Here the interpolation may well make the lowest modes too soft.", "The remaining notes are on the crystal's structure and ground state.", "The crystal lies 34 meV per atom above another structure of this formula, a measured one (COD 1510301) in space group P6_3/mmc."]}, "run_times": {"this_property": ["r²SCAN single point (4 atoms, 1,600 k-points): 75 s on 4 vCPUs (Intel Xeon).", "r²SCAN single point, 50 runs: from 13 s (4 atoms, 2,016 k-points) to 4.5 min (32 atoms, 252 k-points) on 16 vCPUs, summing to 51 min.", "phonopy, phonon spectrum and thermal properties from given force constants (4 atoms): 1 s on 4 vCPUs (AMD EPYC).", "phonopy, phonon density of states from given force constants (4 atoms): 1 s on 4 vCPUs (AMD EPYC).", "phonopy, phonon dispersion from given force constants (4 atoms): 2 s on 4 vCPUs (AMD EPYC).", "Together these used 14 vCPU-hours."]}}